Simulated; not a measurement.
{"formula": "Sc2CoSn2", "space_group": "I4_1/amd", "property": "Bader charges", "method": {"name": "r²SCAN, with Bader's analysis of the density", "program": "our DFT code", "known_error": "In our tests on over 100 crystals, our DFT code's and VASP's mean charges of an element differed by 0.01 e in the median, and by about 0.3 e at most, in perchlorates, where our DFT code's match a calculation with all the electrons."}, "notes": ["A Bader charge is not an oxidation state: in a salt it's usually smaller, and in an alloy it also counts how the atoms share the space.", "Our own script averages the atoms' charges, and gives any maximum of the density on a bond between two like atoms of a non-metal or metalloid to those atoms.", "Electrons between the atoms, as in an electride, count as an atom's unless the density has a maximum there.", "The values leave out spin–orbit coupling.", "The remaining notes are on the crystal's structure and ground state.", "r²SCAN puts the magnetic metals Cr, Fe and Co too low in energy beside many of their compounds, so one that has been made can seem unstable, most of all where that element is among its competing phases.", "r²SCAN can give a metal moments that are too large, or that the real one lacks, and can choose the wrong order."], "caution": "The crystal's structure or ground state is in some doubt; see the notes after the results.", "structure": {"origin_choice": 2, "cell": {"a": 4.393, "c": 20.979}, "sites": [["Sc", "8e", 0, 0.25, 0.0569], ["Co", "4a", 0, 0.75, 0.125], ["Sn", "8e", 0, 0.25, 0.196]], "relaxed_in": "r²SCAN", "starting_structure": "a calculated one from the Alexandria database"}, "values": {"mean_charges_e": {"Sc": 1.39, "Co": -0.97, "Sn": -0.91}, "mean_basin_volumes_Å3": {"Sc": 12.4, "Co": 17.7, "Sn": 29.3}}, "ground_state": {"method": "r²SCAN", "program": "our DFT code", "energy_above_hull_meV_per_atom": 69, "magnetic_order": "ferromagnetic"}, "notes_on_the_results": {"notes": ["The remaining notes are on the crystal's structure and ground state.", "Another structure of this formula, one built by analogy with a form of Sc₂CoSi₂, in space group C2/m, lies 10 meV per atom below the crystal."]}, "run_times": {"this_property": ["Our DFT code, r²SCAN single point with Bader charges (10 atoms, 512 k-points, spin-polarised): 21 s on 16 vCPUs (AMD EPYC)."]}}